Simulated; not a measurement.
{"fragment": "HBr", "formula": "HBr", "face": "ε-TaN(10-11)", "about": "Part of a network of reactions for the thermal atomic layer deposition of TaN on itself. The slab was cut from the crystal at rev-vdW-DF2's lattice (a = 5.210, c = 2.913 Å), and is 9.2 Å thick, with its lowest 58% of atoms held and N outermost. In rev-vdW-DF2 it had the lowest surface energy of 12 endings with the film's own formula, of 4 low-index faces that aren't polar, each in its smallest cell. In rev-vdW-DF2's tests of this slab with Cl, CO and an adatom, a finer k-mesh than the energies' moved an energy of adsorption by up to 0.02 eV (0.7%), a wider cell (where the site was the same) by 0.006 eV (0.3%), and more held layers by 0.03 eV (1.1%), where the percentages are of those energies' mean size. Vibrations are taken on a rigid slab, so by the reduced mass the stretch of a bond to one of its N, other than H's, can be a quarter or more too low. The film is taken to be this form of the crystal, though it may grow in another, or be amorphous.", "method": "Plane-wave PAW DFT. rev-vdW-DF2 made the structures and vibrations, from starts that learned potentials proposed, and r²SCAN+rVV10, optB88-vdW and RPBE are single points on those structures. optB88-vdW is close kin to rev-vdW-DF2, so their agreement shows little, and RPBE has no dispersion, so it binds large fragments too weakly. A star marks what is adsorbed. Each fragment is alone in its cell on a clean face, where a film that grows is crowded and rough. Energies are electronic, with no zero-point energy unless they say so. The slab is Ta48N48, with its lowest 56 atoms held, in a cell of 1.12 nm² by 25 Å, with a dipole correction. Its k-mesh is 2×2 shifted for structures and 3×3 shifted for energies, which are extrapolated from a Gaussian smearing of 0.2 eV. Each energy had a search for lower electronic states. rev-vdW-DF2's also tested for a magnet, and the other methods have spin only where it found one. Free molecules and solids were relaxed in rev-vdW-DF2 too, in cells and meshes of their own, and each method has one cutoff for them and the slab. Atoms count as bonded within 1.22 times the sum of their covalent radii plus 0.1 Å, and hollows of different stacking aren't told apart. Wavenumbers are with the slab held still, so by the reduced mass the stretch of a bond to one of its atoms is too low, by up to about half where that atom is much the lighter.", "search": "The learned potential PET-MAD relaxed 32 starts, which were made by docking it at random sites. It then tried 16 changes to the lowest. Another learned potential relaxed 48 more starts. DFT relaxed 3 of the proposed structures.", "known_errors": ["Against 9 binding energies of H, O and small molecules on Ru, Rh and Ir, derived from measurements, the mean absolute error was 0.33 eV (29% of the mean size) in rev-vdW-DF2, 0.49 (43%) in r²SCAN+rVV10, 0.33 (29%) in optB88-vdW and 0.29 (25%) in RPBE. In rev-vdW-DF2, all of them were too strong. RPBE's error is mostly that of NH₃ and two alkanes, which it binds too weakly or not at all. In rev-vdW-DF2, 7 differences between them of over 0.2 eV (0.61 on average) were 25% off, and 100% had the right sign. So rev-vdW-DF2 missed our pass mark (0.2 eV and 25%, with differences under 50% off and 85% right in sign). Trends between faces are barely tested. No measured case had a halogen, a precursor or a large ligand, or was on Mo or a compound.", "A random 75 early fragments were searched again, about three times as hard and from another seed. In rev-vdW-DF2 that found a state over 0.1 eV lower (3% of a mean formation energy) in 6 of them, by at most 0.8 eV. The larger ones among them had had about 50 to 65 starts on PET-MAD, where later ones have 112."], "first_starts_that_became_something_else_on_PET-MAD": {"Br* + H*": 31}, "adsorption_energy_eV": {"reaction": "HBr(g) → HBr*", "rev-vdW-DF2": -0.85, "r²SCAN+rVV10": -0.94, "optB88-vdW": -0.88, "RPBE": -0.31, "range": "0.63 eV, 85% of their mean size (0.09 eV without RPBE)", "signs": "agree"}, "desorption": {"about": "Whole, by detailed balance with an ideal gas, assuming that every collision sticks with no barrier, on 15 sites a nm². It may react sooner. The adsorbate's atoms vibrate harmonically on a rigid slab, with imaginary modes and those under 50 cm⁻¹ raised to that, which understates the entropy of what is loosely bound.", "°C": [200, 300, 400], "rev-vdW-DF2_zero_point_change_on_adsorbing_eV": 0.02, "free_energy_of_adsorption_at_10_Pa_eV": {"rev-vdW-DF2": [0.21, 0.43, 0.64], "r²SCAN+rVV10": [0.12, 0.34, 0.55], "optB88-vdW": [0.18, 0.4, 0.61], "RPBE": [0.75, 0.97, 1.18]}, "log10_rate_constant_per_s": {"rev-vdW-DF2": [6.2, 7.7, 8.7], "r²SCAN+rVV10": [5.3, 6.9, 8.0], "optB88-vdW": [5.9, 7.4, 8.4], "RPBE": [11.9, 12.4, 12.7], "range": [6.6, 5.5, 4.7], "range_without_RPBE": [0.9, 0.8, 0.7]}}, "in_rev-vdW-DF2": {"bonded": "Br to 1 Ta", "bonds_to_the_slab_Å": {"Br1–Ta(s)": [2.67]}, "own_bonds_Å": {"Br1–H2": 1.52}, "bader_charge_e": -0.14, "bader_charges_e": {"Br1": -0.21, "H2": 0.08}, "work_function_eV": {"clean": 4.28, "with_it": 3.94}, "d_band_centre_of_the_bonded_atoms_when_clean_eV": 0.78, "largest_move_of_a_slab_atom_Å": 0.04, "wavenumbers_cm-1": "31 40 126 314 552 1755", "structure_Å": "Br1 0.00 0.00 1.70; H2 -1.15 0.74 2.36; Ta(s) 0.69 1.29 -0.53"}, "run_times": ["a search for a fragment's poses with the learned potential PET-MAD (98 atoms): 170 s on 16 vCPUs (Intel Xeon).", "relaxations with a learned potential, and not DFT (98 atoms): 11 s on one shared H100.", "rev-vdW-DF2 relaxation of a slab, 4 runs (96 to 98 atoms): 72 to 375 s each on 16 vCPUs (AMD EPYC, Intel Xeon).", "rev-vdW-DF2 single point on a slab, with a search for lower electronic states, 3 runs (96 to 98 atoms): 51 to 1,028 s each on 16 vCPUs (AMD EPYC, Intel Xeon).", "r²SCAN+rVV10 single point on a slab, with a search for lower electronic states, 2 runs (96 to 98 atoms): 266 to 514 s each on 16 vCPUs (AMD EPYC, Intel Xeon).", "optB88-vdW single point on a slab, with a search for lower electronic states, 2 runs (96 to 98 atoms): 78 to 97 s each on 16 vCPUs (AMD EPYC).", "RPBE single point on a slab, with a search for lower electronic states, 2 runs (96 to 98 atoms): 100 to 153 s each on 16 vCPUs (AMD EPYC, Intel Xeon).", "rev-vdW-DF2 force constants of an adsorbate by finite differences in the DFT code (98 atoms): 259 s on 16 vCPUs (AMD EPYC)."]}